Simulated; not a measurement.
{"formula": "Cu2HgGeTeS3", "space_group": "Cm", "property": "lattice thermal conductivity", "of": {"temperature_K": 300}, "method": {"name": "the phonons' Boltzmann equation with three-phonon, four-phonon and isotope scattering, and wave-like tunnelling between branches, on forces from r²SCAN", "program": "The DFT code, phono3py 4.13 and FourPhonon 1.3, with our own scripts for the force constants", "known_error": "In our test of r²SCAN near 300 K on 7 crystals with such strongly damped phonons, it was typically a factor of 1.4 from the measured value, and mostly too low."}, "notes": ["Te and S are ordered here on sites with like surroundings, over which a real sample may mix them at random. The conductivity is the ordered model's. Scattering by disorder is left out, so the disordered alloy's may be several times lower, above all where it mixes unlike masses.", "The conductivity is a mean over directions, for the perfect lattice as it is at 0 K, whether or not that survives to this temperature.", "The force constants were fitted to the forces in 178 randomly displaced supercells, without the long-range forces of Born charges, for which the crystal's gap in r²SCAN is too narrow.", "The strongest bonds set the cubic forces' share, which says little of a loosely held atom.", "The carriers' medians are weighted by the heat that each mode carries, and that of the free path needn't be the product of the other two. These medians follow whichever modes still carry the heat, so more scattering can raise them.", "Branches are counted from the lowest at each wavevector.", "The phonons' mesh has 1,458 wavevectors, and a listed mode's share of the heat is that of all its equivalent wavevectors together. The modes nearest Γ also stand for the longer waves that the mesh misses, so their shares, and those of the lowest frequencies, depend on the mesh. The four-phonon rates are sampled at random, so the lifetime and share of a mode that is scattered mostly that way can be far off.", "Tunnelling between branches is in the conductivity, and is left out of the shares of the heat and of the medians.", "The grains' walls are taken to scatter every phonon. The values by axis within one grain have the bulk crystal's tunnelling.", "Wavevectors q are in the reciprocal axes of the conventional cell.", "The values leave out spin–orbit coupling.", "The remaining notes are on the crystal's structure and ground state.", "r²SCAN puts Cu's and Ag's filled d levels too high, so such a compound's gap is typically 0.6 to 1.1 eV too narrow, and can close."], "caution": "Some of these results are doubtful; see the notes after them.", "structure": {"cell": {"a": 8.054, "b": 8.013, "c": 6.686, "beta": 125.65}, "sites": [["Cu", "4b", 0, 0.223, 0], ["Hg", "2a", 0.4894, 0, 0.4715], ["Ge", "2a", 0.9614, 0, 0.4617], ["Te", "2a", 0.3535, 0, 0.764], ["S", "2a", 0.8818, 0, 0.7364], ["S", "4b", 0.3461, 0.2755, 0.2049]], "relaxed_in": "r²SCAN", "starting_structure": "a calculated one from the Open Quantum Materials Database"}, "values": {"conductivity_W_per_m_K": 1.2, "conductivity_by_axis_W_per_m_K": {"a": 1.3, "b": 1.3, "c": 1.1}, "principal_conductivities_W_per_m_K": [1.0, 1.3, 1.3], "isotopically_pure_conductivity_W_per_m_K": 1.2, "conductivity_in_100_nm_grains_W_per_m_K": 0.83, "conductivity_by_axis_within_one_100_nm_grain_W_per_m_K": {"a": 0.91, "b": 0.94, "c": 0.76}, "frequency_below_which_heat_is_carried_in_100_nm_grains_cm-1": {"50%": 38, "90%": 101}, "percent_of_heat_by_the_lowest_three_branches_in_100_nm_grains": 55, "lattice_thermal_diffusivity_mm2_per_s": 0.69, "isochoric_heat_capacity_MJ_per_m3_K": 1.76, "heat_carriers": {"median_free_path_nm": 42, "median_speed_km_per_s": 1.7, "median_lifetime_ps": 18, "percent_of_heat_capacity_that_carries_half_the_heat": 0.36}, "frequency_below_which_heat_is_carried_cm-1": {"50%": 25, "90%": 82}, "percent_of_heat_by_frequency_cm-1": {"0 to 20": 35, "20 to 40": 32, "40 to 60": 15, "60 to 80": 8, "80 to 100": 4, "100 to 120": 3, "over 120": 4}, "percent_of_heat_by_branch": {"1": 27, "2": 28, "3": 14, "4": 9, "5": 6, "6": 3, "7 to 24": 13}, "modes_that_carry_the_most_heat": [{"branch": 2, "at": "q = (1/9, 0, 0)", "equivalent_wavevectors": 2, "frequency_cm-1": 11, "speed_km_per_s": 2.0, "lifetime_ps": 180, "percent_of_heat": 3.9}, {"branch": 1, "at": "q = (1/9, 1/9, −1/9)", "equivalent_wavevectors": 4, "frequency_cm-1": 13, "speed_km_per_s": 2.0, "lifetime_ps": 79, "percent_of_heat": 3.1}, {"branch": 1, "at": "q = (1/9, 0, −1/9)", "equivalent_wavevectors": 2, "frequency_cm-1": 10, "speed_km_per_s": 1.8, "lifetime_ps": 160, "percent_of_heat": 2.8}, {"branch": 2, "at": "q = (0, 1/9, 1/9)", "equivalent_wavevectors": 4, "frequency_cm-1": 17, "speed_km_per_s": 2.0, "lifetime_ps": 73, "percent_of_heat": 2.6}, {"branch": 3, "at": "q = (0, 0, 1/9)", "equivalent_wavevectors": 2, "frequency_cm-1": 25, "speed_km_per_s": 3.3, "lifetime_ps": 42, "percent_of_heat": 2.5}, {"branch": 2, "at": "q = (0, 0, 1/9)", "equivalent_wavevectors": 2, "frequency_cm-1": 16, "speed_km_per_s": 2.2, "lifetime_ps": 93, "percent_of_heat": 2.5}, {"branch": 2, "at": "q = (0, 1/9, 0)", "equivalent_wavevectors": 2, "frequency_cm-1": 11, "speed_km_per_s": 2.3, "lifetime_ps": 96, "percent_of_heat": 2.4}, {"branch": 2, "at": "q = (1/9, 1/9, 0)", "equivalent_wavevectors": 4, "frequency_cm-1": 17, "speed_km_per_s": 2.1, "lifetime_ps": 56, "percent_of_heat": 2.3}], "heat_capacity_weighted_anharmonic_linewidth_percent_of_frequency": 4.2, "cubic_forces_at_classical_thermal_displacements_percent_of_harmonic": 23, "four_phonon_percent_of_heat_carrying_phonons_scattering": 30, "tunnelling_percent_of_conductivity": 8}, "ground_state": {"method": "r²SCAN", "program": "dft", "energy_above_hull_meV_per_atom": 73, "magnetic_order": "none"}, "notes_on_the_results": {"notes": ["The direction of the lowest principal value lies 6° from the normal to a and b.", "The conductivity would be 52% higher without four-phonon scattering, and 1% lower in the relaxation-time approximation.", "Our own correction for the longest sound waves, which phono3py's mesh samples poorly, gives 15% of the conductivity.", "Tunnelling isn't calculated again for the mean values without four-phonon scattering, with one isotope of each element and in grains, but is held at 0.10 W/(m K).", "By the fitted force constants, the lowest optical mode at Γ is 35 cm⁻¹, moving the atoms mostly along b, with 57% of its kinetic energy on Hg, 21% on Cu and 17% on Te; and the lowest mode of the waves that double the cell, at q = (0, 0, 1/2), is 27 cm⁻¹, moving the atoms mostly along b, with 81% of its kinetic energy on Hg. Under 40 cm⁻¹ the fit can be off by tens of cm⁻¹, and can hide a weak instability.", "At 300 K its phonons are strongly damped. Heat then also shifts their frequencies, which is left out, and can change the value by a third or more.", "A separate calculation of its harmonic spectrum, by frozen waves, found no imaginary mode at its own wavevectors."]}, "run_times": {"this_property": ["Drawing of randomly displaced supercells: 1 s on 4 vCPUs (Intel Xeon).", "r²SCAN single point, 182 runs: from 16 s (24 atoms, 36 k-points) to 67 s (40 atoms, 60 k-points) on 16 vCPUs (AMD EPYC), summing to 83 min.", "phono3py and FourPhonon, phonon Boltzmann transport with three-phonon scattering and randomly sampled four-phonon processes, after a fit of force constants to given forces (8 atoms, 1,458 three-phonon q-points): 4.4 min on 16 vCPUs (Intel Xeon).", "Together these used 23 vCPU-hours."]}}